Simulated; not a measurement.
{"property": "core-level binding energies and their shifts (XPS)", "surface": "α-cristobalite SiO₂(101) with 4.9 single silanols per nm²", "species": "GeCl2 (germanium dichloride), adsorbed whole. Its Ge is bonded to 1 O of the surface. It accepts 2 hydrogen bonds.", "structure_from": "r²SCAN+rVV10 in our DFT code relaxed it, after a search with a learned potential. It's the lowest structure found in which the adsorbate stays whole, and its reactions, which may lead lower, weren't searched for. In that functional it lies at -0.94 eV from the clean slab and the free adsorbate.", "series": ["Core levels after adsorption of GeCl2 on the metals, nitrides and oxides that meet in selective deposition, changing the surface"], "slab": "The slab was cut from the bulk crystal, with two sheets of tetrahedra. Its lowest layers are held at the bulk's places, and their cut bonds are capped with H. Its top was annealed with the learned potential PET-MAD-S 1.6, and r²SCAN+rVV10 then chose among several forms. Here its cell has 64 O, 32 Si, 16 H, Ge and 2 Cl in all, on 1.63 nm², which makes 0.61 of the added species per nm².", "definition": "A binding energy is the energy that takes one electron out of that atom's core shell, with the other electrons relaxed and the nuclei held, as in the main line of an X-ray photoelectron spectrum (XPS). It counts from the clean face's vacuum level, with the substrate's own lines held where they are on the clean face, as spectra are aligned in practice. A measured spectrum counts from the sample's Fermi level, and so lies several eV lower, so it's the distances between the lines here, the substrate's included, that compare with one. A shift is this line less the other, so that a positive one is a higher binding energy. Its initial-state part is the change in the depth of the shell's Kohn–Sham level without a hole, and its final-state part is the rest, which is negative where the hole is better screened. Satellites, multiplets and vibrations are left out.", "method": "Plane-wave PAW DFT in VASP 6.6.1, in r²SCAN, HSE06 and PBEsol, all on that one structure, with a cutoff of 450 eV, real-space projectors, Gaussian smearing of 0.05 eV, the Γ point, and the Coulomb kernel cut off across the vacuum. The PAW files are O, Si_GW, H, Ge_d and Cl_GW. Each energy is the difference of two self-consistent total energies, with and without the hole (ΔSCF). The hole is spherical and has no spin, and the rest of the core is frozen. The runs have no spin. The electron leaves the slab. Our own classical correction turns the thin slab, with a hole in every cell, into a thick solid with one hole. It treats the hole as a charge in a layered dielectric (after Komsa and Pasquarello, Phys. Rev. Lett. 110, 095505, 2013), whose permittivity is the slab's own answer to a field in r²SCAN. With a hole the bands' fillings are held, with few or no empty bands, so VASP's warnings of too few bands and of their order are expected. The energy is minimised until a step gains under 3 meV, or for at most 16 steps (twice, if those still gain over 30), in PBEsol from the ground state's orbitals, and then in each other functional from the last one's. That aims at the state which grows out of the ground state, though where the hole pulls an empty level down, electrons can drift into it. Ge's 3d shell is in the valence, so a hole in its 3p shell stands in for one in 3d. Charges are Bader's, from critic2, and count the hole's own. They're only a rough guide to a shift, since a hole makes its atom's basin swell, and the border between two atoms of one element moves easily. So a species' gain of Bader electrons overstates what the hole draws from the slab, most of all where its atom is bonded to the surface. A bond here is a distance within about 0.4 Å of the sum of two covalent radii.", "scale": "The calculation gives only differences, so each functional is made to match one measured line of each element, which no shift depends on: Ge 3d5/2 at 36.85 eV in GeH4 gas (our estimate from the unresolved doublet's 36.9 eV in Perry and Jolly, 1973, on a later calibration); Cl 2p3/2 at 207.39 eV in HCl gas (as given by Beach, 1985); O 1s at 539.9 eV in H2O gas (as given by Ozaki et al., 2016); Si 2p3/2 at 107.1 eV in SiH4 gas (our estimate from the 107.3 eV that Ozaki et al., 2016 give for Si 2p, which we take for the doublet's centre).", "known_errors": "Our lab check was on OH, water and small molecules on oxides, half of them on TiO₂. r²SCAN missed 14 measured shifts between two lines of one element in one sample by 0.30 eV on average, or 11% of their mean size (HSE06 by 0.31 eV and PBEsol by 0.29 eV), and by 1.1 at most, and had the right sign in 14 of the 14 of 0.2 eV or more. It missed 4 distances between lines of unlike elements by 0.34 eV on average, or 0.16% (HSE06 by 0.26 eV and PBEsol by 0.53 eV), and by 0.5 at most. That met our own marks. It had no case like this one, with such a species on this sort of substrate, so these values' errors may be larger. On the molecules by which we chose the PAW files, r²SCAN's shifts differed on average from those of all-electron PySCF, whose whole core relaxes, by 0.04 eV for Ge (1%; 5 molecules; 0.10 eV in the final-state part alone), 0.09 eV for Cl (3%; 7 molecules; 0.03 eV in the final-state part alone), 0.03 eV for O (2%; 8 molecules; 0.05 eV in the final-state part alone) and 0.18 eV for Si (7%; 6 molecules; 0.11 eV in the final-state part alone). In tests on a few insulators and semiconductors, a line moved by 0.03 eV on average and 0.16 at most with the holes twice as far apart, at the same coverage (21 holes, in PBEsol); by 0.03 eV on average and 0.10 at most with a thicker slab (9 holes, in PBEsol); by 0.01 eV on average and 0.08 at most with a finer k-mesh (15 holes, in PBEsol); by 0.03 eV on average and 0.13 at most with a cutoff of 600 eV and exact projectors (9 holes, in r²SCAN). Between our thin slabs of one compound, the distance of the substrate's own lines from each other varies by up to about 0.4 eV (0.7 in SrTiO₃). No shift of a surface species from a free molecule was checked against measurements, and such a one also has the error of the face's vacuum level. The lines are for this coverage, and include the field of the species in the other cells. In three PBEsol tests outside metals, a quarter of the coverage moved a line by 0.14 to 0.37 eV, or 14 to 27% of the species' change to the vacuum level. A line also depends on its structure: bonds 0.02 Å shorter moved one molecule's Hf 4f by 0.22 eV.", "substrate": {"about": "Its own lines are of a hole on one atom near the clean slab's middle, which is only 4 Å under its outermost atoms, moved by their initial-state shifts to the mean of that element's atoms there.", "binding_energy_eV": {"Si 2p3/2": {"r²SCAN": 108.64, "HSE06": 108.69, "PBEsol": 108.4}, "O 1s": {"r²SCAN": 537.97, "HSE06": 537.95, "PBEsol": 537.94}}, "electronic_permittivity_in_the_slab's_middle_in_r²SCAN": 2.2, "change_of_the_vacuum_level_from_the_clean_face's_in_r²SCAN_eV": 0.1}, "lines": [{"line": "Ge 3d5/2", "atom": "Ge1", "which_is": "Ge in GeCl2, bonded to 2 Cl, and to O of the surface", "atoms_like_it_with_itself": 1, "bond_lengths_ang": {"Cl": [2.25, 2.26], "surface O": [2.15]}, "height_over_the_clean_face's_outermost_heavy_atom_ang": 2.0, "binding_energy_eV": {"r²SCAN": 37.32, "HSE06": 37.5, "PBEsol": 37.24}, "shifts": [{"from": "free GeCl2's Ge bonded to 2 Cl", "eV": {"r²SCAN": -1.17, "HSE06": -1.17, "PBEsol": -1.19}, "initial-state_part_in_r²SCAN_eV": -0.36, "final-state_part_in_r²SCAN_eV": -0.81}], "in_r²SCAN": {"bader_charge_without_and_with_the_hole_e": [1.17, 1.5], "species'_gain_of_bader_electrons_with_the_hole": 0.18, "correction_for_the_hole's_images_already_included_eV": 2.23}}, {"line": "Cl 2p3/2", "atom": "Cl2", "which_is": "Cl in GeCl2, bonded to Ge", "atoms_like_it_with_itself": 2, "bond_lengths_ang": {"Ge": [2.25]}, "hydrogen_bonds": ["accepted from O, 2.37 Å from the H"], "height_over_the_clean_face's_outermost_heavy_atom_ang": 1.5, "binding_energy_eV": {"r²SCAN": 204.59, "HSE06": 204.56, "PBEsol": 204.6}, "shifts": [{"from": "free GeCl2's Cl bonded to Ge", "eV": {"r²SCAN": -1.06, "HSE06": -1.05, "PBEsol": -1.09}, "initial-state_part_in_r²SCAN_eV": -0.33, "final-state_part_in_r²SCAN_eV": -0.73}], "in_r²SCAN": {"bader_charge_without_and_with_the_hole_e": [-0.6, 0.09], "species'_gain_of_bader_electrons_with_the_hole": 0.1, "correction_for_the_hole's_images_already_included_eV": 2.22}}, {"line": "O 1s", "atom": "O3", "which_is": "surface O bonded to H and Si, and to Ge of the species", "atoms_like_it_with_itself": 1, "bond_lengths_ang": {"H": [0.98], "Si": [1.67], "species Ge": [2.15]}, "hydrogen_bonds": ["donated to O, 2.14 Å from the H"], "height_over_the_clean_face's_outermost_heavy_atom_ang": 0.0, "binding_energy_eV": {"r²SCAN": 539.28, "HSE06": 539.27, "PBEsol": 539.19}, "shifts": [{"from": "the substrate's own line", "eV": {"r²SCAN": 1.31, "HSE06": 1.32, "PBEsol": 1.25}, "initial-state_part_in_r²SCAN_eV": 1.4, "final-state_part_in_r²SCAN_eV": -0.09}], "in_r²SCAN": {"bader_charge_without_and_with_the_hole_e": [-1.51, null], "correction_for_the_hole's_images_already_included_eV": 2.09}}], "agreement_of_the_functionals": {"shifts_whose_sign_they_agree_on": 3, "shifts_whose_sign_they_disagree_on": 0, "their_mean_span": "0.04 eV, or 4% of the shifts' mean size"}, "clean_face's_top_atoms'_binding_energies_in_r²SCAN_eV": ["O bonded to H and Si, 0.3 Å deep: 538.52", "O bonded to 2 Si, 1.3 Å deep: 538.13", "O bonded to 2 Si, 1.9 Å deep: 538.04", "O bonded to 2 Si, 2.9 Å deep: 537.98"], "structure": {"about": "In Å, with z along the outward normal. The atoms with lines are numbered, and the rest of the species and the slab's nearest atoms follow.", "cell_ang": [[12.857, 0.0, 0.0], [-2.052, 12.692, 0.0], [0.0, 0.0, 21.0]], "atoms": ["Ge1 0.00 0.00 0.00", "Cl2 -1.04 1.91 -0.57", "O3 0.20 -0.54 -2.07", "Cl -1.77 -1.40 0.13", "H 0.12 -1.51 -2.17", "Si 0.32 0.32 -3.51", "H -3.05 -0.92 -1.63", "H -3.16 2.35 -1.52", "O 0.50 -0.82 -4.63", "O 1.57 1.32 -3.38", "O -1.03 1.12 -3.80", "O 0.41 -3.61 -2.44", "O -3.50 -0.54 -2.40", "O -3.82 2.90 -1.97", "H 1.29 -3.70 -2.03", "O 2.68 -1.98 -3.82", "Si 1.54 -2.01 -4.96"]}, "run_times": ["the ground state of a slab in VASP, in PBEsol and then r²SCAN and then HSE06, with its answer to a field (115 atoms): 1,454 s on 16 vCPUs (AMD EPYC).", "a core hole of a slab in VASP, in PBEsol and then r²SCAN and then HSE06, 3 runs (115 atoms): 577 to 710 s each on 16 vCPUs (AMD EPYC, Intel Xeon)."]}